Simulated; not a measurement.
{"formula": "La2NbO5", "space_group": "Pnma", "property": "band gap", "method": {"name": "HSE06, without phonons or spin–orbit coupling", "program": "dft", "known_error": "In our tests HSE06 and r²SCAN disagreed on which magnets are half-metals, as on Co₂MnSi and Co₂FeSi, and we have no test of one spin's gap against measurement."}, "notes": ["HSE06 exaggerates a metal's splitting of the spins, and can make a half-metal of one that really has no such gap, or no moments.", "The calculation keeps the crystal's symmetry, so it could miss a gap that needs orbitals or charges to order, or atoms to pair.", "Spin–orbit coupling, which is left out, can open a gap in a partly filled 4d or 5d shell.", "An atomic sphere holds only a third to three quarters of a 4d or 5d ion's spin.", "The remaining notes are on the crystal's structure and ground state.", "Without a U, r²SCAN can turn an insulating oxide or halide with moments into a metal.", "r²SCAN can give a metal moments that are too large, or that the real one lacks, and can choose the wrong order."], "caution": "The crystal's structure or ground state is in some doubt; see the notes after the results.", "values": {"band_gap_eV": 0.0, "gap_of_one_spin_eV": 4.62, "sizes_of_the_largest_moments_within_atomic_spheres_μB": {"Nb": 0.31}}, "structure": {"cell": {"a": 11.217, "b": 3.98, "c": 11.443}, "sites": [["La", "4c", 0.0984, 0.25, 0.2218], ["La", "4c", 0.1278, 0.25, 0.5717], ["Nb", "4c", 0.1832, 0.25, 0.881], ["O", "4c", 0.0397, 0.25, 0.7915], ["O", "4c", 0.2333, 0.25, 0.0442], ["O", "4c", 0.2633, 0.25, 0.3826], ["O", "4c", 0.2818, 0.25, 0.7382], ["O", "4c", 0.4969, 0.25, 0.0964]], "relaxed_in": "r²SCAN", "starting_structure": "a calculated one from the Alexandria database"}, "ground_state": {"method": "r²SCAN", "program": "dft", "energy_above_hull_meV_per_atom": 91, "band_gap_eV": 0.0, "magnetic_order": "ferromagnetic", "kind_of_order_is_decided_in_this_method": false}, "notes_on_the_results": {"notes": ["The bands touch, cross or nearly do, so any gap is under 0.05 eV.", "The band edges aren't followed once the gap has closed, so how far the bands overlap or have crossed is unknown.", "It is a half-metal in HSE06: the minority spin has a gap of 4.62 eV, with the Fermi level about 4.1 eV above the gap's lower edge.", "In r²SCAN it is a half-metal too.", "The remaining notes are on the crystal's structure and ground state.", "The magnetic order is undecided, since the lowest states are too close to rank with confidence."]}, "run_times": {"this_property": ["HSE06 single point with band energies, 2 runs (32 atoms, 32 k-points, bands at 6 k-points, spin-polarised): 17 to 24 min each on 32 vCPUs (AMD EPYC).", "PBEsol+U single point, 2 runs (32 atoms, 6 k-points, spin-polarised): 17 to 28 s each on 4 vCPUs (Intel Xeon).", "PBEsol+U search for the lowest filling of the orbitals (32 atoms, 6 k-points, spin-polarised, light settings): 5.8 min on 4 vCPUs (Intel Xeon Platinum 8488C).", "Together these used 22 vCPU-hours."]}}